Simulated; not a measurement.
{"material": "CoAl(110) on ZnO(11−20) (wurtzite structure)", "family": "metal films on ceramics with which they would react", "design": {"metal": "CoAl(110)", "substrate": "ZnO(11-20)"}, "interface": "CoAl(110) on ZnO(11−20) (wurtzite structure)", "metal_structure": "caesium chloride", "model": "A clean film on a clean face, at 0 K. It is strained to a common cell with at least six of its atoms to a layer, and never to a smaller one or a multiple of that, even where the two lattices match, so it usually meets the face at many different sites. The work of adhesion is the work to part them, or twice the metal's surface energy if that is less. The contact angle follows from it by the Young–Dupré equation.", "method": "r²SCAN+rVV10 with PAW at 450 eV, in the DFT code. The learned potential PET-MAD searched for the face's reconstruction and the film's placing, and DFT relaxed the lowest that it found, with the ceramic's lower half held and the film's outer layers rigid. There is no dipole correction. Each material's crystal and surface energy, and an insulator's band edges, were calculated once beforehand, and aren't among this design's timed runs.", "check_against_measurements": {"summary": "This method failed its check. On 45 pairs that would react, changes in the work of adhesion were 1.3 J/m² from those of liquid drops, mostly read at second hand, where 0.45 was allowed and predicting none gives 0.94. Under half of the large changes had the right sign. The drops' works were divided by 0.78, for temperature. A real drop lies on the products of its reaction, while this film lies on the unreacted crystal. The angle was not scored, and the height and any barrier are unchecked.", "properties": {}}, "warnings": ["A barrier below about 1 eV may be no barrier at all, since r²SCAN's Fermi level stops near its own conduction edge, which lies up to 0.8 eV below HSE06's.", "The film is perfectly ordered, and none of its elements is let gather at a face. Its contact angle is only formal."], "work_of_adhesion_J_per_m2": 1.67, "work_to_part_J_per_m2": 1.67, "work_to_part_before_sides_relax_J_per_m2": 3.77, "work_to_part_by_PET_MAD_J_per_m2": 1.35, "given_back_as_sides_relax_J_per_m2": {"film": 0.41, "ceramic": 1.69}, "contact_angle_degrees": 112, "metal_surface_energy_J_per_m2": 2.67, "ceramic_surface_energy_mean_of_both_faces_J_per_m2": 1.36, "first_layer_above_highest_ceramic_atom_angstrom": 1.81, "first_layer_to_nearest_ceramic_atom": {"Al–Zn": {"least_angstrom": 2.58, "mean_angstrom": 2.75, "film_atoms": 8, "film_atoms_near_the_least": 6, "near_means_within_angstrom": 0.35}, "Al–O": {"least_angstrom": 1.85, "mean_angstrom": 2.64, "film_atoms": 8, "film_atoms_near_the_least": 2, "near_means_within_angstrom": 0.35}, "Co–Zn": {"least_angstrom": 2.27, "mean_angstrom": 2.56, "film_atoms": 8, "film_atoms_near_the_least": 6, "near_means_within_angstrom": 0.35}, "Co–O": {"least_angstrom": 2.06, "mean_angstrom": 2.64, "film_atoms": 8, "film_atoms_near_the_least": 4, "near_means_within_angstrom": 0.35}}, "in_the_top_angstrom_of_a_cell_of_the_bare_face": "2 O and 2 Zn", "area_angstrom2": 87.1, "film_principal_strains": [-0.0088, -0.0222], "angle_as_laid_between_film_shortest_in_plane_bond_and_face_shortest_repeat_degrees": 35.6, "k_mesh": [5, 2, 1], "electron_barrier_with_HSE06_edges_eV": 0.1, "ceramic_HSE06_gap_on_its_mesh_eV": 2.56, "barrier_range_over_the_middle_atoms_eV": 0.19, "barrier_definition": "The bulk's HSE06 conduction edge, lined up on the electrostatic potential at the slab's middle atoms, less the slab's r²SCAN+rVV10 Fermi level. The range is the span of those atoms' line-ups. That span is between single sites of a thin, relaxed slab, and isn't the mean's error. In 173 test designs the innermost atoms alone moved the mean by at most about 0.25 eV.", "bulk_HSE06_and_r2SCAN_edges_seconds_on_16_CPUs": 14, "crystals": ["CoAl is indexed in Pm-3m, with a = 2.818 Å, as DFT relaxed it. It started from the Materials Project's entry mp-284, which PET-MAD relaxed first."], "structure_relaxed_by_PET_MAD": {"cell_angstrom": [[-5.586, 0.0, 0.0], [0.0, -15.586, 0.0], [0.0, 0.0, 27.261]], "elements": ["Zn", "Zn", "Zn", "Zn", "Zn", "Zn", "O", "O", "O", "O", "O", "O", "Zn", "Zn", "Zn", "Zn", "Zn", "Zn", "O", "O", "O", "O", "O", "O", "Zn", "Zn", "Zn", "Zn", "Zn", "Zn", "O", "O", "O", "O", "O", "O", "Zn", "Zn", "Zn", "O", "O", "O", "Zn", "Zn", "Zn", "O", "O", "O", "Zn", "Zn", "Zn", "O", "O", "O", "Zn", "Zn", "Zn", "O", "O", "O", "Zn", "Zn", "Zn", "Zn", "Zn", "Zn", "O", "O", "O", "O", "O", "O", "Al", "Al", "Al", "Al", "Al", "Al", "Al", "Al", "Co", "Co", "Co", "Co", "Co", "Co", "Co", "Co", "Al", "Al", "Al", "Al", "Al", "Al", "Al", "Al", "Co", "Co", "Co", "Co", "Co", "Co", "Co", "Co", "Al", "Al", "Al", "Al", "Al", "Al", "Al", "Al", "Co", "Co", "Co", "Co", "Co", "Co", "Co", "Co", "Al", "Al", "Al", "Al", "Al", "Al", "Al", "Al", "Co", "Co", "Co", "Co", "Co", "Co", "Co", "Co"], "positions_angstrom": [[-3.511, -5.309, 5.737], [-3.511, -0.114, 5.737], [-3.511, -10.504, 5.737], [-2.074, -7.906, 5.732], [-2.074, -2.711, 5.732], [-2.074, -13.102, 5.732], [-3.763, -7.137, 5.5], [-3.763, -1.941, 5.5], [-3.763, -12.332, 5.5], [-1.825, -9.733, 5.5], [-1.825, -4.538, 5.5], [-1.825, -14.929, 5.5], [-0.907, -5.173, 7.08], [-0.907, -15.564, 7.08], [-0.907, -10.369, 7.08], [-4.68, -7.77, 7.082], [-4.68, -2.575, 7.082], [-4.68, -12.966, 7.082], [-0.948, -7.146, 7.118], [-0.948, -1.95, 7.118], [-0.948, -12.341, 7.118], [-4.639, -9.743, 7.119], [-4.639, -4.547, 7.119], [-4.639, -14.938, 7.119], [-3.724, -5.197, 8.748], [-3.724, -0.002, 8.748], [-3.724, -10.393, 8.748], [-1.862, -7.795, 8.748], [-1.862, -2.6, 8.748], [-1.862, -12.991, 8.748], [-3.724, -7.169, 8.748], [-3.724, -1.973, 8.748], [-3.724, -12.364, 8.748], [-1.862, -9.767, 8.748], [-1.862, -4.571, 8.748], [-1.862, -14.962, 8.748], [-0.966, -5.234, 10.359], [-0.972, -0.017, 10.378], [-0.909, -10.343, 10.35], [-0.906, -7.216, 10.428], [-0.968, -1.984, 10.441], [-0.844, -12.31, 10.233], [-4.611, -7.81, 10.379], [-4.676, -2.557, 10.347], [-4.622, -13.02, 10.36], [-4.615, -9.777, 10.445], [-4.742, -4.522, 10.239], [-4.679, -15.006, 10.427], [-3.692, -5.15, 11.689], [-3.831, -15.725, 12.059], [-3.809, -10.322, 12.16], [-3.562, -7.153, 11.922], [-3.715, -2.103, 12.029], [-3.695, -12.338, 11.985], [-1.751, -7.93, 12.068], [-1.771, -2.529, 12.156], [-1.898, -12.945, 11.676], [-1.864, -9.894, 12.035], [-1.89, -4.545, 11.984], [-2.022, -14.945, 11.919], [-1.176, -5.289, 13.589], [-1.477, 1.028, 13.708], [-1.145, -10.78, 13.63], [-4.118, -6.775, 13.709], [-4.433, -2.973, 13.631], [-4.413, -13.085, 13.589], [-0.876, -7.471, 13.82], [-0.834, -2.064, 13.857], [-0.72, -12.68, 13.228], [-4.727, -9.857, 13.867], [-4.865, -4.884, 13.249], [-4.682, -15.26, 13.819], [-5.59, -24.237, 14.943], [-5.435, -20.347, 15.719], [-5.569, -16.433, 14.933], [-5.711, -28.14, 15.736], [-2.794, -24.254, 15.7], [-2.808, -20.33, 15.7], [-2.774, -16.461, 15.699], [-2.754, -28.125, 15.7], [-4.253, -26.247, 15.706], [-4.154, -22.369, 15.959], [-4.147, -18.336, 15.927], [-4.216, -14.428, 15.71], [-7.004, -26.131, 15.927], [-6.932, -22.222, 15.708], [-6.895, -18.451, 15.704], [-6.995, -14.578, 15.957], [-5.562, -26.184, 17.753], [-5.598, -22.308, 17.763], [-5.586, -18.39, 17.753], [-5.549, -14.517, 17.764], [-2.822, -26.187, 17.764], [-2.739, -22.305, 17.776], [-2.74, -18.394, 17.764], [-2.821, -14.513, 17.775], [-4.195, -24.241, 17.782], [-4.16, -20.354, 17.816], [-4.19, -16.459, 17.768], [-4.185, -28.14, 17.76], [-6.956, -24.251, 17.765], [-6.959, -20.346, 17.759], [-6.952, -16.448, 17.783], [-6.986, -28.148, 17.818], [-5.572, -24.248, 19.769], [-5.572, -20.351, 19.769], [-5.572, -16.455, 19.769], [-5.572, -28.145, 19.769], [-2.779, -24.248, 19.769], [-2.779, -20.351, 19.769], [-2.779, -16.455, 19.769], [-2.779, -28.145, 19.769], [-4.176, -26.196, 19.769], [-4.176, -22.3, 19.769], [-4.176, -18.403, 19.769], [-4.176, -14.506, 19.769], [-6.969, -26.196, 19.769], [-6.969, -22.3, 19.769], [-6.969, -18.403, 19.769], [-6.969, -14.506, 19.769], [-5.572, -26.196, 21.761], [-5.572, -22.3, 21.761], [-5.572, -18.403, 21.761], [-5.572, -14.506, 21.761], [-2.779, -26.196, 21.761], [-2.779, -22.3, 21.761], [-2.779, -18.403, 21.761], [-2.779, -14.506, 21.761], [-4.176, -24.248, 21.761], [-4.176, -20.351, 21.761], [-4.176, -16.455, 21.761], [-4.176, -28.145, 21.761], [-6.969, -24.248, 21.761], [-6.969, -20.351, 21.761], [-6.969, -16.455, 21.761], [-6.969, -28.145, 21.761]]}, "structure_relaxed_by_DFT": {"cell_angstrom": [[-5.586, 0.0, 0.0], [0.0, -15.586, 0.0], [0.0, 0.0, 27.261]], "elements": ["Zn", "Zn", "Zn", "Zn", "Zn", "Zn", "O", "O", "O", "O", "O", "O", "Zn", "Zn", "Zn", "Zn", "Zn", "Zn", "O", "O", "O", "O", "O", "O", "Zn", "Zn", "Zn", "Zn", "Zn", "Zn", "O", "O", "O", "O", "O", "O", "Zn", "Zn", "Zn", "O", "O", "O", "Zn", "Zn", "Zn", "O", "O", "O", "Zn", "Zn", "Zn", "O", "O", "O", "Zn", "Zn", "Zn", "O", "O", "O", "Zn", "Zn", "Zn", "Zn", "Zn", "Zn", "O", "O", "O", "O", "O", "O", "Al", "Al", "Al", "Al", "Al", "Al", "Al", "Al", "Co", "Co", "Co", "Co", "Co", "Co", "Co", "Co", "Al", "Al", "Al", "Al", "Al", "Al", "Al", "Al", "Co", "Co", "Co", "Co", "Co", "Co", "Co", "Co", "Al", "Al", "Al", "Al", "Al", "Al", "Al", "Al", "Co", "Co", "Co", "Co", "Co", "Co", "Co", "Co", "Al", "Al", "Al", "Al", "Al", "Al", "Al", "Al", "Co", "Co", "Co", "Co", "Co", "Co", "Co", "Co"], "positions_angstrom": [[-3.511, -5.309, 5.737], [-3.511, -0.114, 5.737], [-3.511, -10.504, 5.737], [-2.074, -7.906, 5.732], [-2.074, -2.711, 5.732], [-2.074, -13.102, 5.732], [-3.763, -7.137, 5.5], [-3.763, -1.941, 5.5], [-3.763, -12.332, 5.5], [-1.825, -9.733, 5.5], [-1.825, -4.538, 5.5], [-1.825, -14.929, 5.5], [-0.907, -5.173, 7.08], [-0.907, -15.564, 7.08], [-0.907, -10.369, 7.08], [-4.68, -7.77, 7.082], [-4.68, -2.575, 7.082], [-4.68, -12.966, 7.082], [-0.948, -7.146, 7.118], [-0.948, -1.95, 7.118], [-0.948, -12.341, 7.118], [-4.639, -9.743, 7.119], [-4.639, -4.547, 7.119], [-4.639, -14.938, 7.119], [-3.724, -5.197, 8.748], [-3.724, -0.002, 8.748], [-3.724, -10.393, 8.748], [-1.862, -7.795, 8.748], [-1.862, -2.6, 8.748], [-1.862, -12.991, 8.748], [-3.724, -7.169, 8.748], [-3.724, -1.973, 8.748], [-3.724, -12.364, 8.748], [-1.862, -9.767, 8.748], [-1.862, -4.571, 8.748], [-1.862, -14.962, 8.748], [-0.966, -5.226, 10.375], [-0.966, -0.019, 10.383], [-0.909, -10.343, 10.356], [-0.909, -7.21, 10.416], [-0.97, -1.984, 10.43], [-0.834, -12.304, 10.209], [-4.617, -7.811, 10.385], [-4.675, -2.552, 10.356], [-4.619, -13.019, 10.376], [-4.613, -9.776, 10.43], [-4.749, -4.513, 10.214], [-4.674, -15.003, 10.416], [-3.706, -5.133, 11.681], [-3.824, -15.718, 12.07], [-3.801, -10.313, 12.16], [-3.557, -7.134, 11.897], [-3.718, -2.096, 12.018], [-3.674, -12.321, 11.967], [-1.756, -7.924, 12.072], [-1.779, -2.519, 12.162], [-1.879, -12.929, 11.674], [-1.861, -9.888, 12.021], [-1.909, -4.528, 11.968], [-2.023, -14.928, 11.897], [-1.222, -5.292, 13.589], [-1.335, 1.0, 13.669], [-1.1, -10.776, 13.613], [-4.245, -6.798, 13.669], [-4.476, -2.979, 13.614], [-4.358, -13.084, 13.59], [-0.808, -7.451, 13.767], [-0.848, -2.027, 13.839], [-0.658, -12.67, 13.182], [-4.725, -9.823, 13.841], [-4.925, -4.876, 13.193], [-4.762, -15.241, 13.768], [-5.616, -24.249, 14.971], [-5.421, -20.341, 15.703], [-5.538, -16.454, 14.969], [-5.727, -28.134, 15.714], [-2.803, -24.249, 15.661], [-2.813, -20.332, 15.683], [-2.762, -16.455, 15.662], [-2.75, -28.126, 15.68], [-4.255, -26.254, 15.66], [-4.156, -22.36, 15.938], [-4.145, -18.326, 15.904], [-4.229, -14.423, 15.676], [-7.007, -26.121, 15.906], [-6.921, -22.216, 15.676], [-6.895, -18.459, 15.662], [-6.995, -14.566, 15.939], [-5.565, -26.186, 17.722], [-5.594, -22.3, 17.736], [-5.584, -18.393, 17.722], [-5.555, -14.507, 17.737], [-2.826, -26.18, 17.734], [-2.736, -22.306, 17.744], [-2.737, -18.387, 17.733], [-2.827, -14.513, 17.744], [-4.202, -24.245, 17.73], [-4.156, -20.35, 17.781], [-4.198, -16.447, 17.715], [-4.187, -28.136, 17.722], [-6.951, -24.24, 17.714], [-6.961, -20.343, 17.721], [-6.947, -16.452, 17.73], [-6.994, -28.144, 17.783], [-5.574, -24.245, 19.737], [-5.574, -20.348, 19.737], [-5.574, -16.452, 19.737], [-5.574, -28.142, 19.737], [-2.781, -24.245, 19.737], [-2.781, -20.348, 19.737], [-2.781, -16.452, 19.737], [-2.781, -28.142, 19.737], [-4.178, -26.193, 19.737], [-4.178, -22.297, 19.737], [-4.178, -18.4, 19.737], [-4.178, -14.504, 19.737], [-6.971, -26.193, 19.737], [-6.971, -22.297, 19.737], [-6.971, -18.4, 19.737], [-6.971, -14.504, 19.737], [-5.574, -26.193, 21.729], [-5.574, -22.297, 21.729], [-5.574, -18.4, 21.729], [-5.574, -14.504, 21.729], [-2.781, -26.193, 21.729], [-2.781, -22.297, 21.729], [-2.781, -18.4, 21.729], [-2.781, -14.504, 21.729], [-4.178, -24.245, 21.729], [-4.178, -20.348, 21.729], [-4.178, -16.452, 21.729], [-4.178, -28.142, 21.729], [-6.971, -24.245, 21.729], [-6.971, -20.348, 21.729], [-6.971, -16.452, 21.729], [-6.971, -28.142, 21.729]]}, "notes_on_the_results": {"warnings": ["The ceramic's top, from which the height is taken, is at its highest O, and 0.25 Å above the bare face's. Of the atoms in its outer 1 Å, 4 of 6 O have risen by 0.17 to 0.25 Å, 6 of 6 Zn have risen by 0.23 to 0.31 Å and 2 of 6 O have sunk by 0.40 to 0.41 Å.", "By PET-MAD's energies of known phases, these two would react, by 0.40 eV an atom. This is their contact before any new phase has grown."]}, "run_times": ["search of a film's placings with PET-MAD (136 atoms): 225 s on 16 vCPUs (Intel Xeon).", "r²SCAN+rVV10 relaxation of a slab, 5 runs (64 to 136 atoms): 36 to 2,116 s each on 16 vCPUs (AMD EPYC, Intel Xeon).", "r²SCAN+rVV10 levels of a slab (136 atoms): 287 s on 16 vCPUs (Intel Xeon)."]}